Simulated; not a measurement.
{"formula": "ScHf3Ge4", "space_group": "Pm", "property": "electric field gradients and quadrupole couplings", "method": {"name": "r²SCAN", "program": "dft", "known_error": "In our tests on 74 crystals, 83 quadrupole couplings of various elements lay typically 10% from the measured ones, and within 25% four times in five, though small ones can be far off."}, "notes": ["The gradients are for atoms at rest. Vzz is the tensor's principal value of largest size. A coupling is the size of eQVzz/h, for the isotope's tabulated quadrupole moment Q (Stone, IAEA, INDC(NDS)-0833, 2021). A site's number counts its element's sites in the structure's order.", "Spin–orbit coupling is left out, which can move the gradients at and beside Hf. In our tests it moved some heavy elements' by next to nothing, and Bi's in Bi₂Se₃ by over half."], "caution": "Some of these results are doubtful; see the notes after them.", "structure": {"cell": {"a": 5.353, "b": 3.883, "c": 7.059, "beta": 90.31}, "sites": [["Sc", "1a", 0, 0, 0], ["Hf", "1a", 0.2341, 0, 0.5018], ["Hf", "1b", 0.4956, 0.5, 0.1447], ["Hf", "1b", 0.7307, 0.5, 0.6404], ["Ge", "1a", 0.5259, 0, 0.8696], ["Ge", "1a", 0.7082, 0, 0.3704], ["Ge", "1b", 0.0197, 0.5, 0.2732], ["Ge", "1b", 0.2069, 0.5, 0.7752]], "relaxed_in": "r²SCAN", "starting_structure": "a guess, made by putting other elements into another crystal's structure, and relaxing or resizing it with learned potentials"}, "values": {"sites": {"Sc": {"Vzz_1e21_V_per_m2": 0.8, "asymmetry": 0.32, "Vzz_axis": "at 71° to its shortest bond (to Ge)", "isotope": "45Sc", "quadrupole_coupling_size_MHz": 4.28, "highest_NQR_line_MHz": 0.907}, "Hf1": {"Vzz_1e21_V_per_m2": -2.97, "asymmetry": 0.23, "isotope": "177Hf", "quadrupole_coupling_size_MHz": 242, "highest_NQR_line_MHz": 51.7}, "Hf2": {"Vzz_1e21_V_per_m2": -2.48, "asymmetry": 0.34, "isotope": "177Hf", "quadrupole_coupling_size_MHz": 202, "highest_NQR_line_MHz": 42.7}, "Hf3": {"Vzz_1e21_V_per_m2": -4.84, "asymmetry": 0.67, "isotope": "177Hf", "quadrupole_coupling_size_MHz": 394, "highest_NQR_line_MHz": 80.4}, "Ge1": {"Vzz_1e21_V_per_m2": 7.45, "asymmetry": 0.97, "isotope": "73Ge", "quadrupole_coupling_size_MHz": 35.3, "highest_NQR_line_MHz": 5.4}, "Ge2": {"Vzz_1e21_V_per_m2": -6.65, "asymmetry": 0.76, "isotope": "73Ge", "quadrupole_coupling_size_MHz": 31.5, "highest_NQR_line_MHz": 5.0}, "Ge3": {"Vzz_1e21_V_per_m2": -6.92, "asymmetry": 0.56, "isotope": "73Ge", "quadrupole_coupling_size_MHz": 32.8, "highest_NQR_line_MHz": 5.32}, "Ge4": {"Vzz_1e21_V_per_m2": -6.1, "asymmetry": 0.78, "isotope": "73Ge", "quadrupole_coupling_size_MHz": 28.9, "highest_NQR_line_MHz": 4.57}}}, "ground_state": {"method": "r²SCAN", "program": "dft", "energy_above_hull_meV_per_atom": 9, "magnetic_order": "none"}, "notes_on_the_results": {"notes": ["At Hf1, Hf2, Hf3, Ge1, Ge2, Ge3 and Ge4, a coarser mesh of k-points may change the gradient by up to a quarter, or by 0.04 × 10²¹ V/m² where it is small.", "Where the asymmetry is near 1, Vzz's sign and axis say little."]}, "run_times": {"this_property": ["r²SCAN single point with electric field gradients, 2 runs (8 atoms): 47 s (1,296 k-points) and 82 s (2,640 k-points) on 16 vCPUs (AMD EPYC)."]}}